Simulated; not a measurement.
{"title": "Diffusion of Mo through β-W, by vacancies", "series": ["Guests in β-W, on the host's site", "Mo in elemental metals, on the host's site"], "method": "Plane-wave PAW DFT in our DFT code, in a neutral periodic cell of the ideal crystal, of fixed size, at 0 K, with no zero-point energy or spin–orbit coupling. The learned potential PET-OMat-S 1.0 proposed starting structures, and gives none of the values. r²SCAN relaxed them with quicker settings: a 2×2×2 k-mesh, a smearing of 0.2 eV, coarser grids, larger cores for a host's late metals, and plane waves that fade out around 390 eV. r²SCAN's energies are single points at those structures, on a 5×5×5 mesh (interpolated from a coarser one) with that cutoff at 450 eV and a search for lower electronic and magnetic states, and are extrapolated from a smearing of 0.1 eV to none. PBEsol, RPBE and optB86b-vdW gave single points on the coarse mesh, with spin only where r²SCAN has moments and with those structures stretched to each one's own lattice, and take r²SCAN's correction for the mesh.", "search": "The potential found 17 forms and tried 65 paths between them. r²SCAN then made 23 relaxations, screened the saddles that could matter by single points, and made 8 climbing-image elastic bands, from bent starts. No saddle's vibrations were calculated. The search allows one vacancy, within 5.1 Å of the guest, and at most one host atom on a wrong site, so it leaves out clusters of vacancies. This is diffusion through the perfect lattice, while in a real film grain boundaries are often much faster.", "definitions": "The migration barrier is the highest saddle of the lowest path found on which the guest can travel without end, over the defect's lowest form. The pair has to travel as a whole, so the vacancy must also get round the guest, or leave it and come back. A binding energy is positive where the two attract. The activation energies are the highest saddle over the lone guest on its site, with and without the cost of making the vacancy, and hold at low temperature while few guests are paired. But where a vacancy costs less than the binding energy, most guests on these sites are paired in equilibrium, so the one with equilibrium vacancies counts from the pair, and equals the migration barrier. Clusters aren't allowed for. A guest that prefers another sort of site has to pay that difference too. A removed host atom joins the host. A relaxation volume is by how much the defect would swell a free crystal, and directions are on the conventional cell's three axes.", "known_errors": "Against measurements, the main method's activation energies were 7% off on average (0.23 eV, and at worst 32% too low, for Pt in Pt) for self-diffusion in 9 metals, and 6% off on average (0.22 eV, and at worst 17% too high, for Al in Zr) for 14 solutes in Ni, W, Ti and Zr. Differences between guests in one host were off by 0.28 eV, which is 74% of their mean size, and 10 of the 11 over 0.3 eV had the right sign. That misses our mark for the differences. The barrier wasn't checked apart from the other terms. In tests, a final mesh 1.6 times as dense moved 9 barriers by 0.01 eV on average (0.4% of their size, and 0.03 eV at most), and 21 vacancies' formation energies by 0.03 eV on average (1.4% of their size, and 0.13 eV at most). Cells of twice the size moved 14 barriers by 0.09 eV on average (3.0% of their size, and 0.39 eV at most), and 12 vacancies' formation energies by 0.07 eV on average (2.3% of their size, and 0.29 eV at most). VASP in our DFT code's place moved 7 barriers by 0.01 eV on average (0.3% of their size, and 0.02 eV at most), and 4 vacancies' formation energies by 0.01 eV on average (0.3% of their size, and 0.02 eV at most). The search can miss a lower path or form. Of 53 routes that a test searched again, twice as hard and with other potentials, 4 ended with a saddle or a resting form over 0.1 eV lower, and 2 with one that much higher, by up to 23% of the barrier. Binding energies are less sure in proportion. The denser mesh moved 7 of them by 0.03 eV on average (9% of their size, and 0.06 eV at most), and the larger cells moved 10 by 0.04 eV (10%, and 0.14 eV at most).", "host": {"name": "β-W", "structure": "A15 (the β phase)", "space_group": "Pm-3n (223)", "r²SCAN lattice constants, Å": [5.054, 5.054, 5.054], "r²SCAN bulk modulus, GPa": 314, "supercell": "128 sites, at least 14.29 Å from their images"}, "values": {"migration barrier, eV": {"r²SCAN": 2.96, "PBEsol": 2.71, "RPBE": 2.73, "optB86b-vdW": 2.66}, "vacancy's formation energy, eV": {"r²SCAN": 3.76, "PBEsol": 3.75, "RPBE": 3.47, "optB86b-vdW": 3.61}, "activation energy with equilibrium vacancies, eV": {"r²SCAN": 6.69, "PBEsol": 6.49, "RPBE": 6.19, "optB86b-vdW": 6.3}, "binding energy of the lowest pair, eV": {"r²SCAN": 0.03, "PBEsol": -0.03, "RPBE": 0.0, "optB86b-vdW": -0.03}, "activation energy at a fixed concentration of vacancies, eV": {"r²SCAN": 2.93, "PBEsol": 2.74, "RPBE": 2.72, "optB86b-vdW": 2.69}, "the path's highest hop that moves the guest": {"in which": "the guest moves 2.22 Å", "its top over the lowest pair, eV": {"r²SCAN": 1.9, "PBEsol": 1.76, "RPBE": 1.73, "optB86b-vdW": 1.71}}, "directions": "That barrier is for travel along [1 0 0] or any equivalent. A vacancy that goes further than 5.1 Å from the guest wasn't tried, and might open more directions at that barrier.", "migration barrier in all three dimensions (an upper bound), eV": {"r²SCAN": 3.05, "PBEsol": 2.79, "RPBE": 2.81, "optB86b-vdW": 2.75}, "agreement": "r²SCAN, PBEsol, RPBE and optB86b-vdW put the migration barrier from 2.66 to 2.96 eV, a spread of 10% of r²SCAN's value."}, "rates": {"about": "Each is log₁₀ of a rate in s⁻¹, as ν exp(−E/kT) with that functional's energy. ν is 3.2 THz, the frequency in a sine-shaped well of the limiting hop's r²SCAN height, length and mass. That leaves out the entropy and the number of equivalent hops, which can add two or more decades, and an error of 0.1 eV is 0.75 decades at 400 °C.", "one pair's passages over the highest saddle": {"100 °C": {"r²SCAN": -27.4, "PBEsol": -24.0, "RPBE": -24.3, "optB86b-vdW": -23.4}, "400 °C": {"r²SCAN": -9.6, "PBEsol": -7.8, "RPBE": -7.9, "optB86b-vdW": -7.4}, "800 °C": {"r²SCAN": -1.4, "PBEsol": -0.2, "RPBE": -0.3, "optB86b-vdW": 0.0}}, "one guest atom's, with equilibrium vacancies": {"100 °C": {"r²SCAN": -77.9, "PBEsol": -75.2, "RPBE": -71.1, "optB86b-vdW": -72.5}, "400 °C": {"r²SCAN": -37.6, "PBEsol": -36.1, "RPBE": -33.9, "optB86b-vdW": -34.6}, "800 °C": {"r²SCAN": -18.9, "PBEsol": -18.0, "RPBE": -16.6, "optB86b-vdW": -17.1}}}, "the lowest form, in r²SCAN": {"form": "The guest is on a site of W, 0.15 Å from its centre. Empty site: W (2.4 Å from the guest).", "guest's nearest atoms' distances, Å": {"W": [2.57, 2.72, 2.72, 2.89, 2.89, 3.04, 3.04, 3.04, 3.04, 3.15, 3.15, 3.15, 3.15]}, "guest's Bader charge, e": 0.36, "guest's Bader volume, Å³": 16.1, "guest's moment, μB": 0.0, "relaxation volume, Å³": -6.6, "atoms around the guest (x y z from it, Å)": "W 2.57 0.00 0.00; W -1.15 0.00 -2.46; W -1.15 0.00 2.46; W 1.40 -2.53 0.00; W 1.40 2.53 0.00; W -1.11 -2.53 1.27; W -1.11 2.53 1.27; W -1.11 2.53 -1.27; W -1.11 -2.53 -1.27; W 1.40 -1.27 -2.53; W 1.40 -1.27 2.53; W 1.40 1.27 -2.53; W 1.40 1.27 2.53"}, "the highest saddle, in r²SCAN": {"on a hop in which": "an atom of W moves 2.7 Å", "that atom's nearest atoms' distances, Å": {"W": [2.49, 2.63, 2.63, 2.73, 3.08], "Mo": [2.72]}, "guest's nearest atoms' distances, Å": {"W": [2.5, 2.52, 2.72, 2.76, 2.78, 2.81, 3.03, 3.04, 3.04, 3.06, 3.11, 3.21, 3.24]}, "guest's Bader charge, e": 0.09, "guest's Bader volume, Å³": 15.3, "guest's moment, μB": 0.0, "relaxation volume, Å³": -6.3, "atoms around the guest (x y z from it, Å)": "W -2.49 0.03 0.16; W 2.52 0.01 0.08; W -0.01 0.80 2.60; W -1.28 0.02 -2.44; W 1.24 2.49 0.14; W 1.27 -2.51 0.07; W 1.26 1.29 -2.44; W 1.26 -1.25 -2.47; W -1.25 -2.43 1.35; W -1.27 -2.52 -1.19; W -1.28 2.56 -1.21; W 1.35 -1.29 2.61; W -1.37 2.63 1.30"}, "path": {"about": "Energies here are r²SCAN's with the quicker settings, over form A, which is the lowest with the final ones. These hops can be repeated without end, and each round advances the guest by 2.53 Å along [1 0 0] on average.", "forms": {"A": {"energy, eV": 0.0, "form": "The guest is on a site of W, 0.15 Å from its centre. Empty site: W (2.4 Å from the guest)."}, "B": {"energy, eV": 0.45, "form": "The guest is on a site of W, 0.06 Å from its centre. Empty site: W (2.8 Å from the guest)."}, "C": {"energy, eV": 0.03, "form": "The guest is on a site of W, 0.01 Å from its centre. Empty site: W (3.1 Å from the guest)."}, "D": {"energy, eV": 0.02, "form": "The guest is on a site of W, 0.02 Å from its centre. Empty site: W (4.7 Å from the guest)."}}, "hops": [{"from": "A", "to": "B", "in which": "an atom of W moves 2.68 Å", "top, eV": 2.87}, {"from": "B", "to": "C", "in which": "an atom of W moves 2.7 Å", "top, eV": 2.94}, {"from": "C", "to": "D", "in which": "an atom of W moves 2.22 Å", "top, eV": 2.07}, {"from": "D", "to": "B", "in which": "an atom of W moves 2.7 Å", "top, eV": 2.89}, {"from": "B", "to": "A", "in which": "an atom of W moves 2.68 Å", "top, eV": 2.87}, {"from": "A", "to": "A", "in which": "the guest moves 2.22 Å", "top, eV": 1.86}]}, "run_times": ["r²SCAN relaxation of the perfect supercell, in our DFT code (128 atoms): 149 s on 16 vCPUs (AMD EPYC).", "r²SCAN single points at the full cutoff, on the fine mesh with a search for lower electronic states, and on the coarse mesh, in our DFT code, 10 runs (127 to 128 atoms): 1,072 to 3,936 s each on 16 vCPUs (AMD EPYC, AMD EPYC 9755, Intel Xeon).", "single points in PBEsol, RPBE, optB86b-vdW, in our DFT code, 4 runs (127 to 128 atoms): 197 to 3,179 s each on 8 vCPUs (AMD EPYC, AMD EPYC 9755, Intel Xeon).", "relaxations of a reference crystal or molecule in each functional, in our DFT code, 6 runs (1 to 8 atoms): 5 to 18 s each on 8 vCPUs (AMD EPYC).", "a search for forms and paths with the learned potential PET-OMat-S 1.0, which only proposes structures (127 atoms): 829 s on 8 vCPUs (AMD EPYC).", "a stretch of the search for the lowest path, which is many r²SCAN relaxations and elastic bands, in our DFT code, 7 runs (127 atoms): 886 to 4,877 s each on 16 vCPUs (Intel Xeon).", "a search for single sites' forms with the learned potential PET-OMat-S 1.0, which only proposes structures, 2 runs (127 to 128 atoms): 60 to 519 s each on 4 vCPUs (AMD EPYC).", "r²SCAN relaxations of one site, in our DFT code, 2 runs (127 to 128 atoms): 580 to 731 s each on 8 vCPUs (AMD EPYC, Intel Xeon)."]}